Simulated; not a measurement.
{"formula": "B2S2O9", "space_group": "C2", "property": "orbital make-up of the electronic states", "method": {"name": "r²SCAN+rVV10, with Löwdin's projections of the states", "program": "our DFT code", "known_error": "In our tests on 61 crystals, our DFT code and VASP agreed within 0.05 eV on a centre and 1 point on a share nine times in ten, but another choice of orbitals often changes a share by 10 to 60% of itself, and typically moves a centre by 0.1 eV, or by 0.3 for an early metal's d and 0.7 for a metal's p."}, "notes": ["Our DFT code projects the states on free atoms' orbitals, made orthogonal by Löwdin's method, and our own script averages over energy, so counts and shares are approximate.", "A shell's centre is the mean energy of the middle 80% of its filled states, over all its element's atoms, and its marks are the means around their 10% and 90% points. Its count includes its share of the bonds, so a formally empty shell has one too.", "Energies are from the valence-band top, and states are counted down to −12 eV. A shell may have gaps between its marks, so its centre is a mean and needn't be a level. Weight in a distant band can pull a mark far out, and the centre too.", "The shares of the highest filled and the lowest empty state are means over any states that are degenerate with them. Those within 0.3 eV can differ, since a flatter band nearby can outweigh that state.", "The remaining notes are on the crystal's structure and ground state.", "The gap in r²SCAN+rVV10 is typically 20 to 30% too narrow, by our tests."], "caution": "Some of these results are doubtful; see the notes after them.", "structure": {"cell": {"a": 7.769, "b": 4.151, "c": 8.459, "beta": 95.16}, "sites": [["B", "4c", 0.0019, 0, 0.8536], ["S", "4c", 0.1679, 0.4986, 0.7291], ["O", "2a", 0, 0.8552, 0], ["O", "4c", 0.0361, 0.7659, 0.7253], ["O", "4c", 0.1321, 0.2671, 0.8615], ["O", "4c", 0.166, 0.1614, 0.208], ["O", "4c", 0.1685, 0.3501, 0.5798]], "relaxed_in": "r²SCAN+rVV10", "starting_structure": "a calculated one from the Materials Project"}, "values": {"filled_shells": {"B 2p": {"electrons_per_atom": 1.1, "centre_eV": -6.88, "lower_mark_eV": -10.3, "upper_mark_eV": -2.6}, "S 3p": {"electrons_per_atom": 1.3, "centre_eV": -6.67, "lower_mark_eV": -9.6, "upper_mark_eV": -2.5}, "O 2p": {"electrons_per_atom": 4.8, "centre_eV": -3.07, "lower_mark_eV": -8.5, "upper_mark_eV": -0.4}}, "shares_within_0.3_eV_of_the_valence_band_top_percent": {"O 2p": 96, "S 3p": 1, "B 2p": 1, "the rest": 2}, "shares_within_0.3_eV_of_the_conduction_band_bottom_percent": {"O 2p": 19, "B 2p": 4, "S 3p": 1, "the rest": 77}, "shares_of_the_highest_filled_state_percent": {"O 2p": 97, "S 3p": 1, "the rest": 2}, "shares_of_the_lowest_empty_state_percent": {"O 2p": 18, "B 2p": 1, "the rest": 81}}, "ground_state": {"method": "r²SCAN+rVV10", "program": "our DFT code", "energy_above_hull_meV_per_atom": 0, "magnetic_order": "none"}, "notes_on_the_results": {"notes": ["What a shell has below the lowest energy that is counted, as in the 2s bands of N, O and F, is left out, so its count can be short. That limit may run through a band here, so the marks and centres of B 2p may depend on it.", "The rest of the states lies in shells that aren't named, such as most elements' outer s, or in no orbital, as between the atoms. At the conduction-band bottom it is so large that the named shells are a poor description."]}, "run_times": {"this_property": ["Our DFT code, r²SCAN+rVV10 single point with density of states (13 atoms, 147 k-points, 1,575-point k-mesh for the density of states): 35 s on 16 vCPUs (Intel Xeon)."]}}